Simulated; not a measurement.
{"formula": "FeInF6", "space_group": "P-31c", "property": "altermagnetism and spin splitting", "method": {"name": "r²SCAN+U (U = 2.5 eV on Fe)", "program": "dft", "known_error": "Its classing of a given order agreed with a second analysis for all 137 antiferromagnets in our tests, so it is as sure as the calculated order and structure."}, "notes": ["These values belong to the calculated collinear order, which may well not be the real one, and another order would have others.", "The remaining notes are on the crystal's structure and ground state.", "In our tests on five chlorides and bromides, the gap in r²SCAN with a U was up to 1.5 eV too narrow. We have tested no fluoride, whose gap may be several eV too narrow.", "r²SCAN+U can choose the wrong magnetic order, or give one to a crystal that really has none."], "structure": {"cell": {"a": 5.055, "c": 9.48}, "sites": [["Fe", "2c", "1/3", "2/3", 0.25], ["In", "2b", 0, 0, 0], ["F", "12i", 0.0331, 0.3484, 0.1292]], "relaxed_in": "r²SCAN+U (U = 2.5 eV on Fe)", "starting_structure": "a calculated one from the Alexandria database"}, "values": {"is_altermagnet": false, "largest_spin_moment_within_a_sphere_μB": 4.11}, "ground_state": {"method": "r²SCAN+U", "program": "dft", "energy_above_hull_meV_per_atom": 13, "magnetic_order": "antiferromagnetic"}, "notes_on_the_results": {"notes": ["In the calculated order, spins are parallel out to 5.05 Å, and opposed in all of the Fe–Fe pairs at 5.57 Å and in all at 7.52 Å. The real crystal's pattern can be another.", "It isn't an altermagnet, since an inversion takes one spin's atoms to the other's, which makes the two spins' bands the same at every k-point. None of the orders that were searched is one."]}}